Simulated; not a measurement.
{"formula": "AlN", "space_group": "P6_3mc", "property": "the optical frequencies, with the atoms that move in each", "method": {"name": "lattice dynamics at Γ, starting from the crystal as relaxed in BEEF-vdW", "program": "VASP 6.6.1", "run_in": "BEEF-vdW", "as_run": ["VASP calculated the vibrations at Γ from displacements in BEEF-vdW, for the relaxed crystal."], "in_general": "The harmonic frequencies at the zone centre of the primitive cell are calculated in the ground state's own method and magnetic order, for a metal or an insulator. They leave out the longitudinal shift, anharmonicity and the rest of the zone, so they can't show that a crystal is stable. Against 15 or more crystals' measurements, r²SCAN's and HSE06's highest frequency was typically 2 or 3% off, more if soft. Our DFT code gives the force constants, or VASP the forces on displaced atoms, from which our own scripts take them. The scripts impose the crystal's symmetry and the acoustic sum rule, and find the modes."}, "notes": ["VASP calculated the vibrations at Γ from displacements in BEEF-vdW, for the relaxed crystal."], "values": {"lowest_optical_vibration_at_Γ_in_cm⁻¹": 241, "highest_vibration_at_Γ_without_the_longitudinal_shift_in_cm⁻¹": 713}, "structure": {"cell": {"a": 3.13, "c": 5.02}, "sites": [["Al", "2b", "1/3", "2/3", 0], ["N", "2b", "1/3", "2/3", 0.3815]], "relaxed_in": "BEEF-vdW", "starting_structure": "a measured one from the Crystallography Open Database"}, "notes_on_the_results": {"notes": ["Optical vibrations at Γ in cm⁻¹, each with the element that has the largest share of its kinetic energy: 241 (×2, 71% Al), 539 (100% Al), 598 (66% N), 640 (×2, 71% N), 653 (×2, 66% N), 713 (100% N). In a polar crystal these are the transverse frequencies.", "Each element's frequency in cm⁻¹, if one of its atoms moved in every primitive cell, all in step, with the other atoms held, as a root mean square over sites and directions: Al 412 and N 566. That leaves out the forces between an atom and its own copies, the nearest 3.1 Å away, so an atom that moved alone could be far faster. The root mean square of all the frequencies at Γ, with the three acoustic ones as zero, is 495 cm⁻¹."]}, "run_times": {"this_calculation": ["VASP, BEEF-vdW forces in one displaced cell for Γ phonons, 4 runs (4 atoms, 320 k-points): 21 to 29 s each on 16 vCPUs, summing to 93 s."]}}